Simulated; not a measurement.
{"formula": "VRuSb", "space_group": "F-43m", "property": "point defect", "of": {"defect": "N on Sb's site"}, "method": {"name": "HSE06 supercell at one k-point, with the atoms held where r²SCAN left them after a search in PBEsol, and corrected for its size", "program": "VASP 6.6.1, with our DFT code for the band gap and the permittivities, and pydefect 0.10.1 for the correction"}, "notes": ["An electron that might trap itself beside it wasn't sought. Only the nearest neighbours are listed, so longer bonds may be left out."], "caution": "Some of these results are doubtful; see the notes after them.", "structure": {"cell": {"a": 6.007}, "sites": [["V", "4a", 0, 0, 0], ["Ru", "4c", 0.25, 0.25, 0.25], ["Sb", "4b", 0.5, 0.5, 0.5]], "relaxed_in": "r²SCAN", "starting_structure": "a calculated one from the Materials Project"}, "values": {"host_band_gap_eV": 1.16}, "ground_state": {"method": "r²SCAN", "program": "our DFT code", "energy_above_hull_meV_per_atom": 14, "magnetic_order": "none"}, "notes_on_the_results": {"notes": ["Charges from +4 to −2 were calculated, in a supercell of 48 atoms whose images lie 10.4 Å apart. There, at one mean-value k-point, away from Γ, VASP relaxed 28 defect structures with PBEsol, and then, with r²SCAN, the best at each charge that the defect held. A relaxation stops, often at its first step in the second functional, once it is predicted to gain under 4 meV more in the first or 8 meV in the second, and that gain is counted. One that runs out of steps may have up to 50 meV left. The size correction (after Kumagai and Oba) uses a static permittivity of 49.", "VASP then ran HSE06 on seven of the defect's structures and on the perfect cell, with the atoms held. Those are the states that were stable in r²SCAN or might become so, and the hybrid hasn't tested any other charge. The valence-band top is the perfect cell's highest level, moved by r²SCAN's step from its k-point to the true top, and the gap of 1.2 eV is HSE06's by our DFT code. These values leave out spin–orbit coupling, which narrows the ground state's gap by 0.03 eV.", "As the Fermi level rises through the gap, the defect's charge seems to go from +3 to −1. (+3/−1) isn't settled: at a charge of +2, a further electron may well be held like the one before it, but this method can't show by how much. Whatever that state's energy, the charges +3 and +1 cross 0.72 eV above the valence-band top and 0.45 eV below the conduction-band bottom. The charge of +3 may not be stable at all, since the state at a charge of 0 may lie lower. The charge of −1 may not be stable at all, since the state at a charge of +2 may lie lower.", "Counting from the valence-band top, the study from r²SCAN's energies, in the same gap, has (+4/+3) at 0.08 eV; (+3/−1) unsettled at 0.60 eV. Not all of that study's levels are settled.", "At a charge of −1, with one unpaired electron, it has 2 V at 1.92 Å and 2 Ru at 2.06 to 2.12 Å, where Sb had 4 Ru at 2.60 Å and 6 V at 3.00 Å (of which 4 V are now 3.21 to 4.26 Å away and 2 Ru are now 3.08 to 3.61 Å away), and lies 1.4 Å off the site, and one Ru atom has moved 0.8 Å towards the defect's site. At a charge of +3, with one unpaired electron, it has 3 V at 1.89 to 3.16 Å and 3 Ru at 1.95 to 2.13 Å, where Sb had 4 Ru at 2.60 Å and 6 V at 3.00 Å (of which 3 V are now 3.34 to 4.16 Å away and 1 Ru is now 3.42 Å away), and lies 1.2 Å off the site, and one Ru atom has moved 1.3 Å towards the defect's site.", "At a charge of +3 and −1 the host's own atoms have taken moments in the hybrid, which the runs without spin lack. That can make it far too stable, so these levels and energies can't be trusted.", "These further numbers aren't settled. By HSE06's own states, at +4, +3, +2, +1, 0, −1 and −2, (0/−1) lies 0.58 eV inside the valence band, (+3/−1) lies 0.43 eV above the valence-band top and (+3/+2) lies 0.53 eV inside the conduction band.", "The remaining notes are on the crystal's structure and ground state.", "In r²SCAN, a gap as narrow as this crystal's is often half the real one, or less."], "on_the_method": {"known_error": "This sort of defect wasn't checked systematically, but donors' levels deeper than 0.1 eV were 0.3 eV from measured ones on average, and anion vacancies' 0.5 eV."}}, "run_times": {"this_property": ["Our DFT code, r²SCAN single point (3 atoms, 6×6×6 k-mesh): 3 s on 4 vCPUs (AMD EPYC).", "Our DFT code, HSE06 single point with band energies (3 atoms, 7×7×7 k-mesh, bands at 7 k-points): 32 s on 16 vCPUs (AMD EPYC).", "Our DFT code, r²SCAN single point with band energies (3 atoms, 7×7×7 k-mesh, bands at 4 k-points): 3 s on 4 vCPUs (AMD EPYC).", "Our DFT code, r²SCAN DFPT Γ-point phonons, permittivity and Born charges with their ground state (3 atoms, 432 k-points, further k-points of its own for the field's response): 19 s on 4 vCPUs (AMD EPYC).", "pydefect, finite-size charge corrections, 36 runs: 1 to 3 s each on 4 vCPUs, summing to 73 s.", "Its runs, timed or not, include those on the perfect crystal, and the semilocal search for the defect's structures."]}}